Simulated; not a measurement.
{"formula": "Ca3Ni2Sn7", "space_group": "Cmmm", "property": "Bader charges", "method": {"name": "r²SCAN, with Bader's analysis of the density", "program": "our DFT code", "known_error": "In our tests on over 100 crystals, our DFT code's and VASP's mean charges of an element differed by 0.01 e in the median, and by about 0.3 e at most, in perchlorates, where our DFT code's match a calculation with all the electrons."}, "notes": ["Sites are numbered by element in the order of the structure's list, and are given only where an element's atoms differ by 0.05 e or more.", "A Bader charge is not an oxidation state: in a salt it's usually smaller, and in an alloy it also counts how the atoms share the space.", "Our own script averages the atoms' charges, and gives any maximum of the density on a bond between two like atoms of a non-metal or metalloid to those atoms.", "Electrons between the atoms, as in an electride, count as an atom's unless the density has a maximum there.", "The values leave out spin–orbit coupling."], "values": {"mean_charges_e": {"Ca": 1.38, "Ni": -0.61, "Sn": -0.42}, "charges_of_unlike_sites_e": {"Ca1": 1.32, "Ca2": 1.4, "Sn1": -0.45, "Sn2": -0.76, "Sn3": -0.24, "Sn4": -0.24}, "mean_basin_volumes_Å3": {"Ca": 15.0, "Ni": 17.6, "Sn": 29.9}}, "structure": {"cell": {"a": 4.548, "b": 27.603, "c": 4.613}, "sites": [["Ca", "2a", 0, 0, 0], ["Ca", "4j", 0, 0.316, 0.5], ["Ni", "4i", 0, 0.1288, 0], ["Sn", "2c", 0.5, 0, 0.5], ["Sn", "4i", 0, 0.2183, 0], ["Sn", "4i", 0, 0.4116, 0], ["Sn", "4j", 0, 0.0888, 0.5]], "relaxed_in": "r²SCAN", "starting_structure": "a calculated one from the Alexandria database"}, "ground_state": {"method": "r²SCAN", "program": "our DFT code", "energy_above_hull_meV_per_atom": 31, "magnetic_order": "none"}, "run_times": {"this_property": ["Our DFT code, r²SCAN single point with Bader charges (12 atoms, 432 k-points): 19 s on 16 vCPUs (AMD EPYC)."]}}